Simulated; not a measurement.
{"formula": "Cu2MgSiSe2S2", "space_group": "Fmm2", "property": "phonon spectrum", "method": {"name": "harmonic phonons by finite displacements in r²SCAN", "program": "The DFT code for the forces and phonopy 4.13 for the dynamical matrices, with our own scripts for the force constants, their interpolation and the sums", "known_error": "In our tests of r²SCAN on insulators without moments, the highest optical frequency at Γ, without any longitudinal shift, was typically 1.3% from the measured one (91 crystals) and the entropy at 298 K 1.2% (62), with nine in ten within about 6 and 4%, but one soft polar mode was 30% too low. Those tests had phonopy's usual interpolation, and not this one, which hasn't been tested against measurement. It's least sure for the softest sound waves, which it can make too stiff or too soft, and so for the displacements, above all in layers, chains or molecules."}, "notes": ["The force constants are from frozen waves at 5 distinct wavevectors, on a superlattice that is at least 11 Å across.", "The LO–TO splitting is from Born charges and ε∞ found by perturbation theory with r²SCAN.", "The optical frequencies at Γ are without the shift of the longitudinal modes.", "The sums over the modes are given whether or not the crystal survives to each temperature, and leave out anharmonicity and thermal expansion.", "An instability between the calculated wavevectors could be missed, as could a weak one to a uniform strain.", "The Debye temperature is that of a Debye spectrum with the same mean frequency, and can lie far from the usual one, which rests on the sound waves.", "Wavevectors q are in the reciprocal axes of the conventional cell.", "The remaining notes are on the crystal's structure and ground state.", "r²SCAN puts Cu's and Ag's filled d levels too high, so such a compound's gap is typically 0.6 to 1.1 eV too narrow, and can close."], "values": {"has_imaginary_modes": false, "highest_frequency_cm-1": 494, "optical_frequencies_at_gamma_cm-1": [67, 77, 84, 106, 112, 130, 155, 173, 182, 187, 228, 240, 269, 279, 282, 300, 318, 339, 405, 462, 467], "highest_longitudinal_frequency_at_gamma_cm-1": 494, "frequencies_at_zone_boundary_cm-1": {"q = (0, 1, 0)": [48, 63, 66, 67, 67, 95, 103, 108, 148, 161, 169, 180, 182, 234, 235, 269, 279, 289, 299, 320, 333, 418, 472, 485], "q = (1, 0, 0)": [51, 65, 68, 77, 80, 84, 92, 94, 155, 160, 162, 179, 182, 235, 236, 275, 275, 286, 304, 318, 333, 427, 474, 476], "q = (0, 0, 1)": [57, 63, 65, 72, 92, 93, 104, 110, 123, 148, 173, 176, 191, 230, 236, 274, 274, 277, 298, 321, 341, 417, 476, 494], "q = (1/2, 1/2, 1/2)": [58, 63, 69, 73, 94, 99, 101, 141, 154, 157, 172, 181, 188, 193, 232, 276, 286, 287, 288, 293, 358, 420, 462, 483]}, "dispersion_cm-1": {"(ζ, 0, 0)": {"ζ = 0": [0, 0, 0, 67, 77, 84, 106, 113, 130, 155, 173, 187, 188, 228, 240, 269, 279, 282, 300, 339, 339, 405, 462, 494], "ζ = 1/4*": [24, 34, 50, 67, 76, 93, 103, 113, 139, 156, 170, 186, 189, 217, 240, 270, 279, 282, 301, 312, 360, 408, 461, 492], "ζ = 1/2*": [44, 62, 66, 73, 76, 94, 94, 123, 158, 165, 165, 184, 185, 196, 240, 272, 279, 285, 295, 302, 364, 416, 462, 487], "ζ = 3/4*": [56, 60, 69, 79, 83, 83, 91, 113, 157, 161, 161, 180, 180, 219, 240, 273, 277, 286, 302, 303, 351, 424, 468, 481], "ζ = 1": [51, 65, 68, 77, 80, 84, 92, 94, 155, 160, 162, 179, 182, 235, 236, 275, 275, 286, 304, 318, 333, 427, 474, 476]}, "(0, ζ, 0)": {"ζ = 0": [0, 0, 0, 68, 77, 84, 106, 112, 130, 155, 173, 182, 187, 228, 240, 277, 282, 297, 300, 318, 339, 423, 462, 467], "ζ = 1/4*": [24, 33, 54, 71, 77, 86, 107, 108, 132, 157, 171, 182, 188, 224, 238, 280, 281, 296, 297, 319, 337, 423, 462, 469], "ζ = 1/2*": [41, 60, 71, 75, 90, 91, 96, 107, 137, 162, 163, 181, 188, 223, 234, 281, 285, 288, 295, 320, 334, 422, 463, 476], "ζ = 3/4*": [49, 67, 71, 71, 75, 96, 100, 105, 145, 160, 167, 180, 185, 229, 233, 274, 282, 289, 296, 321, 333, 419, 469, 482], "ζ = 1": [48, 63, 66, 67, 67, 95, 103, 108, 148, 161, 169, 180, 182, 234, 235, 269, 279, 289, 299, 320, 333, 418, 472, 485]}, "(0, 0, ζ)": {"ζ = 0": [0, 0, 0, 67, 77, 84, 106, 112, 130, 160, 173, 182, 187, 229, 240, 269, 279, 283, 300, 318, 345, 405, 467, 494], "ζ = 1/4*": [23, 23, 37, 67, 75, 86, 105, 112, 129, 160, 173, 182, 188, 229, 239, 270, 279, 281, 300, 319, 344, 407, 468, 494], "ζ = 1/2*": [41, 43, 68, 71, 71, 89, 101, 110, 124, 157, 173, 180, 189, 230, 238, 271, 278, 279, 299, 319, 343, 411, 471, 494], "ζ = 3/4*": [53, 58, 67, 69, 92, 96, 96, 109, 121, 152, 173, 177, 190, 230, 236, 273, 275, 278, 298, 320, 342, 415, 474, 494], "ζ = 1": [57, 63, 65, 72, 92, 93, 104, 110, 123, 148, 173, 176, 191, 230, 236, 274, 274, 277, 298, 321, 341, 417, 476, 494]}}, "density_of_states": {"bin_width_cm-1": 25, "percent_of_modes": [0, 2, 14, 10, 6, 4, 10, 9, 3, 5, 3, 15, 3, 2, 2, 0, 4, 0, 4, 4]}, "mean_frequency_cm-1": 213, "mean_frequency_by_element_cm-1": {"Cu": 116, "Mg": 238, "Si": 367, "Se": 160, "S": 272}, "debye_temperature_of_the_mean_frequency_K": 408, "widest_gap_cm-1": 40, "branch_groups": [{"branches": 15, "range_cm-1": [0, 240], "kinetic_energy_percent": {"Cu": 38, "Se": 35, "S": 14}}, {"branches": 6, "range_cm-1": [267, 365], "kinetic_energy_percent": {"S": 53, "Mg": 29, "Se": 10}}, {"branches": 1, "range_cm-1": [405, 427], "kinetic_energy_percent": {"Si": 82, "Se": 14}}, {"branches": 2, "range_cm-1": [460, 494], "kinetic_energy_percent": {"Si": 62, "S": 36}}], "zero_point_energy_meV_per_atom": 39.5, "vibrational_free_energy_meV_per_atom": {"50 K": 39, "100 K": 35, "200 K": 18, "298 K": -9, "600 K": -133, "1000 K": -357}, "vibrational_entropy_J_per_K_mol_atoms": {"50 K": 3.6, "100 K": 10.5, "200 K": 22.2, "298 K": 30.7, "600 K": 47.1, "1000 K": 59.6}, "isochoric_heat_capacity_J_per_K_mol_atoms": {"50 K": 6.6, "100 K": 13.4, "200 K": 20.0, "298 K": 22.4, "600 K": 24.2, "1000 K": 24.7}, "isochoric_specific_heat_at_298_K_J_per_g_K": 0.446, "mean_on_site_force_constant_N_per_m": {"Cu": 63, "Mg": 93, "Si": 254, "Se": 152, "S": 162}, "rms_displacement_along_one_axis_at_298_K_Å": {"Cu": 0.128, "Mg": 0.118, "Si": 0.087, "Se": 0.097, "S": 0.096}, "rms_displacement_along_one_axis_at_0_K_Å": {"Cu": 0.054, "Mg": 0.062, "Si": 0.048, "Se": 0.043, "S": 0.051}, "rms_displacement_by_axis_at_298_K_Å": {"Cu": {"a": 0.131, "b": 0.123, "c": 0.129}, "Mg": {"a": 0.108, "b": 0.113, "c": 0.132}, "Si": {"a": 0.088, "b": 0.088, "c": 0.085}, "Se": {"a": 0.101, "b": 0.095, "c": 0.096}, "S": {"a": 0.093, "b": 0.098, "c": 0.097}}}, "structure": {"cell": {"a": 7.811, "b": 7.832, "c": 10.548}, "sites": [["Cu", "8b", 0.25, 0.25, 0], ["Mg", "4a", 0, 0, 0.2234], ["Si", "4a", 0, 0, 0.7328], ["Se", "8c", 0, 0.2318, 0.864], ["S", "8d", 0.2214, 0, 0.6101]], "relaxed_in": "r²SCAN", "starting_structure": "a calculated one from the Open Quantum Materials Database"}, "ground_state": {"method": "r²SCAN", "program": "dft", "energy_above_hull_meV_per_atom": 25, "magnetic_order": "none"}, "notes_on_the_results": {"notes": ["For the interpolation, each force constant, apart from the dipoles' part, which is summed by Ewald's method, is shared among its pair's periodic images, with weights that fall as the seventh power of their distance, and the shares are then adjusted to meet Born and Huang's conditions of rotational invariance and zero stress. That leaves the modes at the superlattice's own wavevectors as they were calculated.", "The zone's boundary is listed only where a wave doubles the cell. The softest mode there has 65% of its kinetic energy on Cu and 28% on Se. Cu moves furthest.", "The dispersion's lines are in the reciprocal axes of the conventional cell, and run from Γ up to the wave that doubles the primitive cell. A point with * is interpolated, which is least sure for the lowest branches, and can make a real mode imaginary, or an imaginary one real. At ζ = 0 the longitudinal modes have their shift for that direction."]}, "run_times": {"this_property": ["r²SCAN single point, 15 runs (8 atoms, 128 k-points): 19 to 33 s each on 4 vCPUs (AMD EPYC), summing to 6.5 min.", "r²SCAN single point, 48 runs (16 atoms, 64 k-points): 11 to 26 s each on 16 vCPUs, summing to 12 min.", "r²SCAN DFPT permittivity and Born charges with their ground state (8 atoms, 96 k-points, further k-points of its own for the field's response): 27 s on 16 vCPUs (AMD EPYC).", "phonopy, phonon spectrum and thermal properties from given force constants (8 atoms): 2 s on 4 vCPUs (Intel Xeon).", "phonopy, phonon spectrum and thermal properties from given force constants (8 atoms): 9 s on 1 vCPU (Intel Xeon).", "phonopy, phonon density of states from given force constants (8 atoms): 4 s on 1 vCPU (Intel Xeon).", "phonopy, phonon dispersion from given force constants (8 atoms): 1 s on 1 vCPU (Intel Xeon).", "Together these used 3.8 vCPU-hours."]}}